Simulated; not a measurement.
{"formula": "NaCa3OsO6", "space_group": "R-3c", "property": "relaxed structure and formation energy", "method": {"name": "r²SCAN", "program": "dft", "known_error": "On oxides and halides in our tests, it missed measured formation enthalpies by 0.07 eV per atom and volumes by 1% on average. Its competing phases and elements may have used any of our builds. Put on one zero, their energies agreed within 0.13 meV per atom in nine of ten, but about one magnetic run in fifty ended in another state."}, "notes": ["A learned potential took the relaxation's first steps, and DFT finished it. No distortion of lower symmetry was looked for, except any that an order of spins or orbitals brings, so the crystal may be unstable against one.", "The values with spin–orbit coupling rest on a further run, with no atom moved and the spins started along c. All the others leave it out.", "The hull is built from a list of measured and predicted phases of these elements, in the same method. Most of those were relaxed by a learned potential and then loosely by DFT, which in a few left the potential's cell as it was.", "In our tests the cohesive energies of 22 transition metals missed by 0.4 eV per atom on average, and a compound carries its elements' errors in proportion.", "The formation energy is relative to bcc Na, fcc Ca, hcp Os and O₂ molecules.", "Our list of phases has no other structure of this formula, so none was compared.", "With spin–orbit coupling a gap in r²SCAN is usually too narrow, so it needn't be nearer the real one than the gap without.", "The magnetic orders were compared without spin–orbit coupling, which is strong on Os, and can change which is lowest.", "r²SCAN can choose the wrong magnetic order, or give one to a crystal that really has none."], "caution": "Some of these results are doubtful; see the notes after them.", "structure": {"cell": {"a": 9.254, "c": 11.157}, "sites": [["Na", "6a", 0, 0, 0.25], ["Ca", "18e", 0.3529, 0, 0.25], ["Os", "6b", 0, 0, 0], ["O", "36f", 0.0319, 0.1892, 0.3996]], "relaxed_in": "r²SCAN", "before_relaxation": {"source": "a guess, made by putting other elements into another crystal's structure, and relaxing or resizing it with learned potentials", "space_group": "R-3c", "cell": {"a": 9.228, "c": 11.123}, "sites": [["Na", "6a", 0, 0, 0.25], ["Ca", "18e", 0.3541, 0, 0.25], ["Os", "6b", 0, 0, 0], ["O", "36f", 0.0287, 0.1879, 0.3996]]}}, "values": {"formation_energy_eV_per_atom": -2.468, "energy_above_hull_meV_per_atom": 0, "cohesive_energy_eV_per_atom": 5.42, "band_gap_eV": 1.45, "gap_is_direct": true, "least_direct_gap_eV": 1.45, "density_g_per_cm3": 5.17, "volume_Å3_per_atom": 12.54, "magnetic_order": "antiferromagnetic", "kind_of_order_is_decided_in_this_method": true, "net_moment_μB_per_formula_unit": 0.0, "formation_energy_with_spin_orbit_eV_per_atom": -2.469, "band_gap_with_spin_orbit_eV": 1.21, "dimensions_of_bonding": 3, "is_polar": false, "nearest_neighbours_Å": {"Os–O": 1.97, "Na–O": 2.33, "Ca–O": 2.37}, "neighbours": {"Na": "6 O at 2.33 Å [distorted NaO₆ trigonal prism]", "Ca": "8 O (6 at 2.37 to 2.48 and 2 at 2.78 Å)", "Os": "6 O at 1.97 Å [OsO₆ octahedron]", "O": "1 Os at 1.97 Å, 1 Na at 2.33 Å and 4 Ca (3 at 2.37 to 2.48 and 1 at 2.78 Å)"}, "shortest_distances_of_other_pairs_Å": {"Na–Os": 2.79, "Ca–Os": 3.14, "Na–Ca": 3.27, "Ca–Ca": 3.53}, "lowest_mixture_of_other_formulas": [{"formula": "Ca4Os2O9", "space_group": "P2_1/c", "share_of_atoms": 0.455, "formation_energy_eV_per_atom": -2.38, "structure_is_by_analogy": true}, {"formula": "CaO", "space_group": "Fm-3m", "share_of_atoms": 0.303, "formation_energy_eV_per_atom": -3.219, "structure_is_from": "the Materials Project"}, {"formula": "Na3OsO4", "space_group": "P2/c", "share_of_atoms": 0.242, "formation_energy_eV_per_atom": -1.6, "structure_is_by_analogy": true}], "energy_above_that_mixture_meV_per_atom": -23}, "notes_on_the_results": {"notes": ["Through its 6 O, Na shares faces with 2 Os, edges with 9 Ca, and corners with 6 Ca. Through its 8 O, Ca shares faces with 4 Ca and 2 Os, edges with 3 Na and 4 Ca, and corners with 2 Na, 4 Ca and 2 Os. Through its 6 O, Os shares faces with 2 Na and 6 Ca, and corners with 6 Ca.", "The relaxed crystal is itself among the listed phases, one built by analogy with a form of NaCa₃IrO₆.", "The band gap is direct, at the zone-boundary point k = (0, 1, 0.5). The valence bands are as high at the zone-boundary point k = (0.5, 0, 0.5), to within 0.01 eV. Here k is in the reciprocal axes of the conventional cell.", "Without a U, the gap in r²SCAN of a compound with moments on an open d shell can be several times too narrow."]}, "run_times": {"relaxation_and_ground_state": ["The learned potential PET-MAD, first guess at the structure, which DFT may not use (22 atoms): 12 s on 4 vCPUs (AMD EPYC).", "r²SCAN single point, 5 runs: from 8 s (22 atoms, 32 k-points, light settings) to 32 s (44 atoms, 16 k-points, spin-polarised, light settings) on 4 vCPUs (Intel Xeon), summing to 79 s.", "r²SCAN single point, 5 runs (spin-polarised): from 16 s (44 atoms, 16 k-points, light settings) to 19 s (22 atoms, 128 k-points) on 16 vCPUs (Intel Xeon), summing to 88 s.", "r²SCAN relaxation (22 atoms, 80 k-points, spin-polarised, 5 steps): 17 s on 16 vCPUs (Intel Xeon).", "r²SCAN single point with band energies, 2 runs (22 atoms, 128 k-points, spin-polarised): 27 s (bands at 36 k-points) and 46 s (bands at 55 k-points) on 16 vCPUs (Intel Xeon).", "r²SCAN single point with band energies (22 atoms, 3×3×3 k-mesh, bands at 8 k-points, spin-polarised): 33 s on 4 vCPUs (Intel Xeon).", "r²SCAN+SOC single point with band energies, 2 runs (22 atoms, 3×3×3 k-mesh): 19 s (bands at 8 k-points) and 24 s (with a search for the band edges over many further k-points) on 16 vCPUs (Intel Xeon).", "Together these used 67 vCPU-minutes."]}}